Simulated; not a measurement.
{"material": "amorphous SiO₂/largely crystalline HfO₂ with an oxide layer of 50% Dy and 50% Nd", "family": "dipole layers between amorphous silica and largely crystalline hafnia", "design": {"dopant": "Dy", "codopant": "Nd", "share": 50}, "added_cations_1e14_per_cm2": {"Dy": 3.63, "Nd": 3.63}, "method": "Learned potentials made this structure. NEP89 quenched the two films, and PET-MAD relaxed them, and then, with every mass set to 25 u, melted the middle of the stack at 5000 K, held it at 3200 K for 4.5 ps, cooled it to 1400 K in 9 ps and then to 100 K, and relaxed it. r²SCAN in our DFT code at 500 eV (PAW, Γ point, dipole correction) then relaxed it for up to 12 steps, towards 0.12 eV/Å. Atoms tagged 0 stayed where the potentials put them, and those tagged 2 moved as one body. The undoped stacks' and crystalline oxides' values were calculated beforehand in our DFT code, with the same PAW files. A threshold shift is the vacuum step of a blank, which is the same stack with a layer of HfO₂, less this stack's. The learned potential is poor for open 4f shells, so it melted Y in place of Dy, and only the DFT relaxation tells the two apart. There Dy is trivalent, with its 4f electrons held in the core, so their levels are left out of the gap. The learned potential is poor for open 4f shells, so it melted La in place of Nd, and only the DFT relaxation tells the two apart. There Nd is trivalent, with its 4f electrons held in the core, so their levels are left out of the gap.", "check_against_measurements": "This method missed its check: for six elements, differences between mean shifts were 0.32 V off, where 0.25 was allowed and predicting no change gives 0.44. That supports a large change's direction, and not its size. The other quantities are unchecked. Measured with Dy alone, in other stacks: about −0.25 V from a 1 nm cap, of which an unknown share reached the interface (Van Elshocht et al., Journal of Vacuum Science and Technology B 27, 209, 2009). No measured shift was compared for Nd.", "limits": "There is no silicon channel, gate metal or fixed charge, and the layer was put at the interface by hand. The potentials have no explicit long-range electrostatics. PET-MAD's energies favour large dipoles more than r²SCAN's do, so it probably exaggerates differences between layers. The slab's free faces can set its gap. The melt's height is fixed by an assumed volume for each oxide, which the added thickness mostly repeats.", "note": "This is one small glass. Its step scatters from glass to glass by 0.6 to 1.2 V, depending on the layer, so only the mean of many is a prediction. A state's shares are as our DFT code divides it among the atoms, and another division would give other shares.", "caution": "Some of these results are doubtful; see the notes after them.", "zero_of_the_shifts": "The blank only adds HfO₂ to HfO₂, which should shift nothing, yet its vacuum step lies 0.26 ± 0.05 V from that of the stack with no layer, for an unknown cause. So the zero of these shifts is unsure by about that much, and those from the blank were mostly more negative than the measured ones.", "threshold_shift_of_all_cells_V": {"mean": -0.592, "standard_error": 0.069, "cells": 128, "mean_from_the_stack_with_no_layer": -0.327}, "r2SCAN": {"vacuum_step_hafnia_less_silica_eV": -1.448, "slab_gap_eV": 4.107, "highest_filled_state_shares": {"O": 0.95, "Si": 0.01, "Hf": 0.01, "Dy": 0.0, "Nd": 0.02}, "lowest_empty_state_shares": {"O": 0.39, "Si": 0.0, "Hf": 0.61, "Dy": 0.0, "Nd": 0.0}, "threshold_shift_V": 0.158, "largest_force_left_eV_per_angstrom": 0.183, "dopants": {"Dy": {"effective_coordination_number": 5.79, "oxygen_bond_angstrom": 2.268, "share_of_its_oxygens_on_Si": 0.35, "share_of_its_oxygens_on_Hf": 0.65}, "Nd": {"effective_coordination_number": 5.53, "oxygen_bond_angstrom": 2.392, "share_of_its_oxygens_on_Si": 0.65, "share_of_its_oxygens_on_Hf": 0.35}}, "Si_O_Si_bridges": 41, "oxygens_on_one_Si": 14, "O_O_bonds": 0}, "structure_from_the_learned_potentials": {"cell_angstrom": [10.5, 10.5, 29.0], "elements": "O Si O Si O O O Si Si Si Si O O O O O O O Si O O O O O O O O Si Si O O O Si Si Si Si O O O O O Si O Si Si O O Si O O O Si Si Si O O Si O O O O O O O O O O Si Si O O Si O O O Hf Hf O O O O Hf Hf O O Hf O O O Hf Hf O Hf O O O O O O Hf Hf Hf O Hf Hf O O O O O O O O O Hf Hf Hf O O O O Hf Hf O O O Hf O O Hf O Hf Hf O Hf O O O O Hf O O O O Dy O Nd O O Dy O O Nd Nd O O O Dy O O O Nd Dy O", "tags": "00011100100010000111001100100010110000110000111000011111110011111011111012211122112222122111112111222211121111111112222122222211112121212212222211111111111111111111", "positions_angstrom": [[5.39, 8.342, 5.729], [2.246, 3.444, 5.813], [2.34, 6.485, 7.797], [3.571, 9.067, 10.702], [8.732, 4.563, 10.533], [7.504, 8.338, 9.281], [1.194, 2.421, 5.095], [0.856, 8.887, 6.311], [7.236, 4.403, 9.872], [4.861, 2.137, 6.427], [2.404, 6.354, 6.168], [0.125, 1.775, 7.42], [7.878, 0.222, 10.48], [1.341, 10.381, 5.874], [5.27, 7.155, 8.045], [6.27, 3.005, 6.439], [5.158, 4.375, 8.288], [4.568, 2.986, 14.274], [2.712, 1.614, 10.708], [9.529, 6.468, 14.174], [3.773, 2.955, 5.52], [7.704, 4.504, 8.323], [3.837, 2.766, 10.348], [4.716, 5.228, 12.602], [3.962, 6.274, 5.799], [1.108, 8.76, 7.909], [2.367, 8.073, 10.138], [6.443, 4.4, 7.292], [5.823, 9.786, 6.343], [7.312, 9.922, 5.754], [7.286, 5.071, 12.996], [1.628, 7.661, 5.573], [6.153, 5.854, 12.193], [9.803, 10.216, 14.238], [0.986, 2.712, 8.4], [5.941, 8.342, 8.9], [6.418, 5.698, 6.3], [5.719, 9.681, 7.971], [2.266, 1.76, 12.221], [5.168, 8.768, 14.512], [4.353, 1.982, 7.979], [0.433, 1.247, 5.917], [5.031, 0.62, 5.869], [8.786, 10.09, 6.306], [7.703, 0.42, 12.085], [4.99, 8.549, 10.167], [3.27, 0.102, 10.379], [1.553, 7.498, 8.81], [9.752, 8.802, 6.044], [9.444, 0.815, 5.455], [1.853, 4.984, 5.478], [4.348, 4.617, 14.091], [10.324, 5.077, 10.11], [5.47, 8.831, 12.939], [3.888, 8.926, 12.319], [7.827, 3.625, 16.168], [9.334, 7.378, 15.566], [6.381, 2.994, 9.957], [0.121, 3.906, 9.048], [8.699, 10.322, 7.922], [9.852, 9.039, 10.211], [6.391, 5.599, 10.576], [9.758, 1.158, 14.957], [0.336, 6.524, 9.465], [1.528, 1.835, 9.623], [2.088, 3.343, 7.412], [0.241, 5.199, 11.658], [8.58, 9.621, 9.444], [4.902, 2.989, 9.171], [7.822, 1.933, 12.674], [5.175, 5.426, 15.178], [5.295, 6.881, 6.443], [6.258, 7.367, 20.252], [7.858, 0.458, 23.901], [7.53, 9.208, 22.087], [4.743, 5.675, 19.694], [7.412, 0.614, 18.445], [0.902, 7.56, 20.256], [10.299, 0.463, 23.85], [5.001, 9.214, 21.891], [0.716, 9.837, 13.542], [2.144, 4.026, 18.401], [1.168, 3.958, 22.376], [2.607, 3.956, 23.903], [5.048, 7.462, 23.849], [9.004, 5.708, 23.476], [8.853, 0.5, 20.056], [7.858, 3.958, 23.905], [2.281, 2.208, 22.088], [10.138, 2.039, 19.823], [7.564, 7.388, 18.543], [3.583, 4.018, 20.108], [7.19, 4.034, 18.048], [5.909, 0.452, 20.0], [2.608, 0.457, 23.902], [0.743, 9.352, 18.112], [0.952, 0.499, 20.198], [3.196, 2.104, 18.528], [7.53, 2.209, 22.089], [3.752, 5.707, 23.477], [3.753, 9.206, 23.476], [6.418, 3.959, 22.377], [3.497, 5.446, 18.056], [10.188, 5.865, 19.856], [10.018, 9.271, 19.729], [2.28, 9.208, 22.088], [5.953, 2.386, 18.103], [3.698, 7.382, 19.864], [8.598, 5.313, 18.744], [0.655, 3.884, 20.174], [0.634, 2.066, 18.059], [6.192, 3.977, 20.129], [7.204, 0.609, 16.508], [6.254, 10.228, 12.555], [4.784, 2.399, 19.749], [1.167, 0.458, 22.377], [9.004, 2.208, 23.478], [10.299, 3.963, 23.846], [10.253, 2.215, 21.892], [8.959, 7.507, 19.99], [7.859, 7.458, 23.902], [1.168, 7.458, 22.374], [9.003, 9.208, 23.477], [2.608, 7.456, 23.9], [10.252, 9.217, 21.89], [10.251, 5.717, 21.891], [4.902, 8.995, 19.718], [0.964, 5.684, 18.427], [8.392, 9.293, 18.376], [1.004, 5.619, 14.867], [2.28, 5.706, 22.088], [2.015, 0.474, 17.977], [6.417, 7.458, 22.376], [5.906, 8.595, 18.028], [6.417, 0.457, 22.376], [6.112, 5.811, 18.064], [7.53, 5.707, 22.09], [10.299, 7.463, 23.847], [3.388, 9.765, 18.741], [3.753, 2.207, 23.478], [5.003, 2.214, 21.894], [5.048, 3.962, 23.849], [5.049, 0.459, 23.848], [5.001, 5.716, 21.892], [9.903, 2.842, 16.36], [9.373, 8.963, 15.181], [6.624, 1.987, 14.956], [8.791, 10.014, 12.923], [0.026, 3.863, 14.354], [2.163, 7.512, 18.229], [0.262, 6.936, 16.272], [3.279, 7.751, 16.371], [2.65, 8.995, 14.653], [2.177, 2.356, 14.383], [6.22, 7.482, 12.435], [1.586, 7.144, 13.66], [2.314, 0.554, 16.013], [5.382, 7.243, 16.201], [7.998, 7.131, 16.468], [8.579, 2.453, 18.477], [2.726, 4.711, 14.223], [10.468, 7.855, 12.166], [9.06, 4.047, 12.777], [1.413, 3.992, 16.456]]}, "structure_after_r2SCAN": {"cell_angstrom": [10.5, 10.5, 29.0], "elements": "O Si O Si O O O Si Si Si Si O O O O O O O Si O O O O O O O O Si Si O O O Si Si Si Si O O O O O Si O Si Si O O Si O O O Si Si Si O O Si O O O O O O O O O O Si Si O O Si O O O Hf Hf O O O O Hf Hf O O Hf O O O Hf Hf O Hf O O O O O O Hf Hf Hf O Hf Hf O O O O O O O O O Hf Hf Hf O O O O Hf Hf O O O Hf O O Hf O Hf Hf O Hf O O O O Hf O O O O Dy O Nd O O Dy O O Nd Nd O O O Dy O O O Nd Dy O", "tags": "00011100100010000111001100100010110000110000111000011111110011111011111012211122112222122111112111222211121111111112222122222211112121212212222211111111111111111111", "positions_angstrom": [[5.39, 8.342, 5.729], [2.246, 3.444, 5.813], [2.34, 6.485, 7.797], [3.581, 9.063, 10.689], [8.734, 4.613, 10.54], [7.494, 8.361, 9.295], [1.194, 2.421, 5.095], [0.856, 8.887, 6.311], [7.245, 4.382, 9.866], [4.861, 2.137, 6.427], [2.404, 6.354, 6.168], [0.125, 1.775, 7.42], [7.905, 0.26, 10.489], [1.341, 10.381, 5.874], [5.27, 7.155, 8.045], [6.27, 3.005, 6.439], [5.158, 4.375, 8.288], [4.55, 2.751, 13.845], [2.713, 1.589, 10.669], [9.49, 6.371, 13.82], [3.773, 2.955, 5.52], [7.704, 4.504, 8.323], [3.841, 2.749, 10.343], [4.618, 5.284, 12.522], [3.962, 6.274, 5.799], [1.108, 8.76, 7.909], [2.353, 8.063, 10.158], [6.443, 4.4, 7.292], [5.823, 9.786, 6.343], [7.312, 9.922, 5.754], [7.118, 4.899, 12.936], [1.628, 7.661, 5.573], [6.1, 5.803, 12.11], [10.099, 10.076, 13.95], [0.986, 2.712, 8.4], [5.941, 8.342, 8.9], [6.418, 5.698, 6.3], [5.719, 9.681, 7.971], [2.182, 1.692, 12.142], [5.198, 8.544, 14.444], [4.353, 1.982, 7.979], [0.433, 1.247, 5.917], [5.031, 0.62, 5.869], [8.786, 10.09, 6.306], [7.74, 0.421, 12.111], [4.975, 8.519, 10.15], [3.302, 0.089, 10.346], [1.553, 7.498, 8.81], [9.752, 8.802, 6.044], [9.444, 0.815, 5.455], [1.853, 4.984, 5.478], [4.364, 4.383, 13.883], [10.326, 5.07, 10.089], [5.543, 8.744, 12.895], [3.943, 8.9, 12.293], [8.015, 3.754, 15.899], [9.334, 7.259, 15.234], [6.395, 2.971, 9.941], [0.121, 3.906, 9.048], [8.699, 10.322, 7.922], [9.867, 9.016, 10.16], [6.356, 5.572, 10.506], [10.451, 0.982, 14.64], [0.335, 6.53, 9.461], [1.542, 1.812, 9.581], [2.088, 3.343, 7.412], [0.31, 5.177, 11.608], [8.587, 9.634, 9.455], [4.908, 2.983, 9.17], [7.773, 1.912, 12.786], [5.317, 4.879, 15.083], [5.295, 6.881, 6.443], [6.535, 7.312, 19.928], [8.115, 0.373, 23.576], [7.787, 9.123, 21.763], [5.015, 5.612, 19.436], [7.728, 0.645, 18.105], [1.123, 7.497, 19.97], [10.556, 0.378, 23.525], [5.258, 9.13, 21.567], [0.906, 9.542, 13.141], [2.429, 4.021, 18.116], [1.424, 3.873, 22.052], [2.864, 3.872, 23.578], [5.305, 7.378, 23.525], [9.261, 5.624, 23.152], [9.087, 0.443, 19.705], [8.115, 3.873, 23.58], [2.538, 2.123, 21.764], [10.421, 1.959, 19.506], [7.772, 7.353, 18.159], [3.868, 3.941, 19.802], [7.445, 4.021, 17.801], [6.144, 0.392, 19.646], [2.865, 0.372, 23.578], [0.979, 9.224, 17.807], [1.202, 0.391, 19.91], [3.36, 2.015, 18.267], [7.787, 2.125, 21.764], [4.009, 5.623, 23.153], [4.01, 9.122, 23.152], [6.674, 3.875, 22.053], [3.806, 5.422, 17.765], [10.423, 5.821, 19.518], [10.239, 9.21, 19.393], [2.537, 9.123, 21.763], [6.161, 2.298, 17.699], [3.971, 7.31, 19.656], [8.836, 5.334, 18.386], [0.925, 3.799, 19.812], [0.676, 1.678, 17.677], [6.447, 3.873, 19.8], [8.012, 1.011, 16.2], [6.337, 10.127, 12.56], [5.021, 2.302, 19.402], [1.424, 0.374, 22.052], [9.261, 2.124, 23.153], [10.556, 3.879, 23.522], [10.51, 2.13, 21.568], [9.201, 7.468, 19.605], [8.116, 7.373, 23.577], [1.425, 7.374, 22.05], [9.26, 9.123, 23.152], [2.865, 7.372, 23.576], [10.509, 9.133, 21.566], [10.508, 5.632, 21.566], [5.167, 8.932, 19.398], [1.269, 5.676, 18.151], [8.551, 9.262, 18.02], [1.124, 5.476, 14.802], [2.537, 5.622, 21.763], [2.246, 0.356, 17.655], [6.674, 7.374, 22.052], [6.018, 8.436, 17.665], [6.674, 0.373, 22.051], [6.332, 5.738, 17.8], [7.787, 5.623, 21.766], [10.556, 7.378, 23.522], [3.601, 9.634, 18.459], [4.01, 2.122, 23.154], [5.26, 2.129, 21.569], [5.305, 3.878, 23.524], [5.306, 0.375, 23.524], [5.258, 5.632, 21.568], [9.885, 2.511, 16.094], [9.633, 8.84, 14.918], [6.586, 2.328, 14.845], [8.931, 10.061, 12.81], [0.105, 3.766, 14.282], [2.449, 7.5, 18.068], [0.089, 6.671, 16.086], [3.235, 7.38, 16.045], [2.763, 8.816, 14.44], [2.176, 2.213, 14.278], [6.277, 7.415, 12.336], [1.648, 6.956, 13.577], [2.654, 0.355, 15.728], [5.347, 6.862, 16.011], [7.943, 7.108, 16.059], [8.794, 2.539, 18.339], [2.784, 4.524, 14.14], [10.614, 7.704, 11.978], [9.107, 4.256, 12.831], [1.585, 3.764, 16.326]]}, "notes_on_the_results": {"known_limit": "Where our DFT code holds a lanthanide's 4f shell in the core, it uses pslibrary's PAW files with an added f projector. That projector was set by agreement with VASP, so a repeat in VASP isn't wholly independent. "}, "run_times": ["melt and quench of 2 cells with the learned potential PET-MAD, 64 runs (164 atoms): 3,372 to 6,911 s each on 4 vCPUs (AMD EPYC).", "r²SCAN relaxation in our DFT code, 128 runs (164 atoms): 130 to 1,704 s each on 16 vCPUs (AMD EPYC, Intel Xeon).", "HSE06 single point in our DFT code, 4 runs (164 atoms): 450 to 790 s each on 16 vCPUs (AMD EPYC)."]}